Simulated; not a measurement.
{"formula": "KFe(HPO3)2", "space_group": "P6_3mc", "property": "phonon spectrum", "method": {"name": "harmonic phonons by finite displacements in r²SCAN+U", "program": "The DFT code for the forces and phonopy 4.13 for the interpolation, with our own scripts for the force constants and sums", "known_error": "In our tests of r²SCAN on magnetic insulators, mostly with a U, the highest optical frequency at Γ, without any longitudinal shift, was typically 1% from the measured one and at worst 35% (17 crystals), and the entropy, which lacks the spins' part, up to 22% too low (4)."}, "notes": ["The force constants are from frozen waves at 6 distinct wavevectors, on a superlattice that is at least 10 Å across.", "Its magnetic state has less symmetry than its space group, as has any distortion that comes with it, which can split modes, and where it makes two kinds of one named point, the softer is listed.", "The LO–TO splitting is from Born charges and ε∞ found by perturbation theory with PBEsol+U, on the crystal as relaxed in PBEsol+U, with a U of 3.5 eV on Fe, so the longitudinal modes and the highest frequency are less sure than the rest.", "The sums over the modes are given whether or not the crystal survives to each temperature, and leave out anharmonicity, thermal expansion and the spins' part.", "An instability between the calculated wavevectors could be missed, as could a weak one to a uniform strain.", "The Debye temperature is that of a Debye spectrum with the same mean frequency, and can lie far from the usual one, which rests on the sound waves.", "The dispersion's lines are in the reciprocal axes of the conventional cell, and run from Γ up to the wave that doubles the primitive cell. A point with * is interpolated, which is least sure for the lowest branches, and can make a real mode imaginary. At ζ = 0 the longitudinal modes have their shift for that direction. The moments make some equivalent directions unlike. Each line is only one of those, and its indices don't say which.", "The remaining notes are on the crystal's structure and ground state.", "In our tests on oxides, the gap in r²SCAN with a U missed measured ones by 0.5 eV on average, and was about as often too wide as too narrow.", "r²SCAN+U can choose the wrong magnetic order, or give one to a crystal that really has none."], "values": {"has_imaginary_modes": false, "highest_frequency_cm-1": 2561, "optical_frequencies_at_gamma_cm-1": [42, 44, 46, 46, 80, 80, 83, 97, 97, 108, 108, 116, 116, 123, 134, 161, 162, 229, 230, 238, 238, 239, 246, 256, 258, 264, 266, 295, 296, 296, 297, 310, 323, 445, 446, 446, 446, 486, 486, 487, 487, 536, 559, 641, 668, 1002, 1004, 1022, 1022, 1026, 1026, 1030, 1030, 1033, 1033, 1033, 1033, 1034, 1034, 1059, 1079, 1083, 1084, 1084, 1084, 2543, 2544, 2560, 2561], "frequencies_at_zone_boundary_cm-1": {"A": [30, 30, 30, 30, 43, 43, 54, 54, 89, 89, 90, 90, 112, 112, 113, 113, 145, 145, 162, 162, 233, 233, 234, 234, 246, 246, 261, 261, 262, 262, 296, 296, 296, 296, 325, 325, 446, 446, 446, 446, 486, 486, 487, 487, 559, 559, 668, 668, 1003, 1003, 1024, 1024, 1024, 1024, 1032, 1032, 1033, 1033, 1033, 1033, 1034, 1034, 1079, 1079, 1084, 1084, 1084, 1084, 2544, 2544, 2561, 2561], "M": [50, 58, 70, 80, 88, 92, 105, 108, 109, 109, 116, 116, 162, 164, 164, 168, 170, 170, 206, 208, 208, 209, 228, 228, 234, 237, 252, 257, 287, 287, 308, 312, 319, 321, 342, 351, 429, 429, 453, 458, 480, 482, 494, 500, 541, 544, 624, 629, 985, 987, 1022, 1025, 1025, 1027, 1030, 1030, 1032, 1037, 1038, 1039, 1049, 1052, 1084, 1084, 1084, 1084, 1185, 1194, 2543, 2543, 2558, 2559], "L": [54, 54, 75, 75, 90, 90, 107, 107, 108, 108, 116, 116, 163, 163, 166, 166, 170, 170, 207, 207, 208, 208, 228, 228, 236, 236, 254, 254, 287, 287, 310, 310, 320, 320, 346, 346, 429, 429, 455, 455, 481, 481, 497, 497, 542, 542, 627, 627, 986, 986, 1023, 1023, 1027, 1027, 1029, 1029, 1036, 1036, 1037, 1037, 1051, 1051, 1084, 1084, 1084, 1084, 1189, 1189, 2543, 2543, 2558, 2558]}, "dispersion_cm-1": {"(ζ, 0, 0)": {"ζ = 0": [0, 0, 0, 42, 44, 46, 46, 80, 81, 83, 97, 101, 108, 112, 116, 117, 123, 134, 161, 162, 229, 230, 238, 239, 239, 246, 257, 264, 266, 269, 295, 296, 297, 310, 323, 385, 445, 446, 446, 446, 486, 486, 487, 487, 536, 559, 641, 668, 1002, 1004, 1022, 1022, 1026, 1026, 1030, 1030, 1033, 1033, 1033, 1034, 1034, 1059, 1071, 1079, 1084, 1084, 1084, 1184, 2543, 2545, 2560, 2561], "ζ = 1/4*": [43, 49, 51, 71, 74, 87, 95, 103, 105, 109, 109, 119, 130, 134, 134, 140, 143, 146, 182, 184, 212, 216, 228, 232, 235, 237, 257, 263, 278, 291, 302, 306, 308, 315, 345, 364, 437, 438, 445, 451, 484, 485, 492, 495, 538, 549, 632, 643, 991, 993, 1020, 1023, 1025, 1028, 1030, 1033, 1035, 1036, 1036, 1038, 1049, 1053, 1077, 1080, 1084, 1085, 1147, 1192, 2543, 2544, 2559, 2560], "ζ = 1/2": [50, 58, 70, 80, 88, 92, 105, 108, 109, 109, 116, 116, 162, 164, 164, 168, 170, 170, 206, 208, 208, 209, 228, 228, 234, 237, 252, 257, 287, 287, 308, 312, 319, 321, 342, 351, 429, 429, 453, 458, 480, 482, 494, 500, 541, 544, 624, 629, 985, 987, 1022, 1025, 1025, 1027, 1030, 1030, 1032, 1037, 1038, 1039, 1049, 1052, 1084, 1084, 1084, 1084, 1185, 1194, 2543, 2543, 2558, 2559]}, "(ζ, ζ, 0)": {"ζ = 0": [0, 0, 0, 42, 44, 46, 46, 80, 81, 83, 97, 101, 108, 112, 116, 117, 123, 134, 161, 162, 229, 230, 238, 239, 239, 246, 256, 264, 266, 269, 295, 296, 297, 310, 323, 385, 445, 446, 446, 447, 486, 486, 487, 487, 536, 559, 641, 668, 1002, 1004, 1022, 1022, 1026, 1026, 1030, 1030, 1033, 1033, 1033, 1034, 1034, 1059, 1071, 1079, 1083, 1084, 1084, 1184, 2543, 2545, 2560, 2561], "ζ = 1/3*": [80, 80, 94, 96, 102, 102, 105, 107, 116, 116, 152, 160, 161, 161, 166, 166, 174, 174, 195, 195, 196, 196, 216, 216, 245, 252, 280, 280, 284, 285, 294, 294, 316, 316, 335, 335, 437, 437, 450, 456, 486, 487, 492, 492, 541, 541, 622, 627, 981, 983, 1022, 1022, 1030, 1031, 1034, 1034, 1039, 1039, 1046, 1046, 1047, 1050, 1080, 1080, 1085, 1086, 1185, 1185, 2543, 2543, 2558, 2558], "ζ = 1/2": [50, 58, 70, 80, 88, 92, 105, 108, 109, 109, 116, 116, 162, 164, 164, 168, 170, 170, 206, 208, 208, 209, 228, 228, 234, 237, 252, 257, 287, 287, 308, 312, 319, 321, 342, 351, 429, 429, 453, 458, 480, 482, 494, 500, 541, 544, 624, 629, 985, 987, 1022, 1025, 1025, 1027, 1030, 1030, 1032, 1037, 1038, 1039, 1049, 1052, 1084, 1084, 1084, 1084, 1185, 1194, 2543, 2543, 2558, 2559]}, "(0, 0, ζ)": {"ζ = 0": [0, 0, 0, 42, 44, 46, 46, 80, 81, 83, 97, 97, 108, 108, 116, 117, 134, 152, 161, 162, 229, 230, 238, 238, 246, 246, 256, 258, 264, 266, 295, 296, 296, 297, 323, 326, 445, 446, 446, 446, 486, 486, 487, 487, 557, 559, 663, 668, 1002, 1004, 1022, 1022, 1026, 1026, 1030, 1030, 1033, 1033, 1033, 1033, 1034, 1034, 1077, 1079, 1083, 1084, 1084, 1084, 2544, 2545, 2561, 2561], "ζ = 1/4*": [16, 16, 28, 41, 41, 42, 44, 75, 83, 84, 94, 95, 109, 109, 115, 115, 138, 150, 161, 162, 230, 231, 236, 237, 246, 246, 258, 259, 263, 265, 295, 296, 296, 297, 324, 326, 445, 446, 446, 446, 486, 486, 487, 487, 558, 559, 665, 669, 1002, 1004, 1023, 1023, 1025, 1025, 1031, 1031, 1033, 1033, 1033, 1033, 1034, 1034, 1077, 1079, 1083, 1084, 1084, 1084, 2544, 2545, 2561, 2561], "ζ = 1/2": [30, 30, 30, 30, 43, 43, 54, 54, 89, 89, 90, 90, 112, 112, 113, 113, 145, 145, 162, 162, 233, 233, 234, 234, 246, 246, 261, 261, 262, 262, 296, 296, 296, 296, 325, 325, 446, 446, 446, 446, 486, 486, 487, 487, 559, 559, 668, 668, 1003, 1003, 1024, 1024, 1024, 1024, 1032, 1032, 1033, 1033, 1033, 1033, 1034, 1034, 1079, 1079, 1084, 1084, 1084, 1084, 2544, 2544, 2561, 2561]}}, "density_of_states": {"bin_width_cm-1": 200, "percent_of_modes": [28, 22, 14, 3, 3, 25, 0, 0, 0, 0, 0, 0, 6]}, "mean_frequency_cm-1": 613, "mean_frequency_by_element_cm-1": {"K": 107, "Fe": 248, "H": 1486, "P": 586, "O": 475}, "debye_temperature_of_the_mean_frequency_K": 1175, "widest_gap_cm-1": 1347, "branch_groups": [{"branches": 36, "range_cm-1": [0, 386], "kinetic_energy_percent": {"O": 53, "K": 17, "Fe": 16, "P": 14}}, {"branches": 4, "range_cm-1": [429, 458], "kinetic_energy_percent": {"O": 74, "P": 20}}, {"branches": 4, "range_cm-1": [480, 500], "kinetic_energy_percent": {"O": 76, "P": 18}}, {"branches": 2, "range_cm-1": [536, 559], "kinetic_energy_percent": {"O": 52, "P": 44}}, {"branches": 2, "range_cm-1": [622, 669], "kinetic_energy_percent": {"O": 63, "P": 34}}, {"branches": 2, "range_cm-1": [981, 1004], "kinetic_energy_percent": {"O": 86, "P": 12}}, {"branches": 12, "range_cm-1": [1020, 1059], "kinetic_energy_percent": {"H": 49, "O": 31, "P": 19}}, {"branches": 6, "range_cm-1": [1071, 1196], "kinetic_energy_percent": {"O": 53, "H": 24, "P": 23}}, {"branches": 2, "range_cm-1": [2543, 2545], "kinetic_energy_percent": {"H": 97}}, {"branches": 2, "range_cm-1": [2558, 2561], "kinetic_energy_percent": {"H": 97}}], "zero_point_energy_meV_per_atom": 113.9, "vibrational_free_energy_meV_per_atom": {"50 K": 114, "100 K": 112, "200 K": 103, "298 K": 88, "600 K": 12, "1000 K": -136}, "vibrational_entropy_J_per_K_mol_atoms": {"50 K": 1.6, "100 K": 5.2, "200 K": 12.0, "298 K": 17.5, "600 K": 29.9, "1000 K": 40.9}, "isochoric_heat_capacity_J_per_K_mol_atoms": {"50 K": 3.2, "100 K": 7.4, "200 K": 12.3, "298 K": 15.2, "600 K": 20.2, "1000 K": 22.6}, "isochoric_specific_heat_at_298_K_J_per_g_K": 0.717, "mean_on_site_force_constant_N_per_m": {"K": 29, "Fe": 253, "H": 165, "P": 964, "O": 333}, "rms_displacement_along_one_axis_at_298_K_Å": {"K": 0.139, "Fe": 0.087, "H": 0.162, "P": 0.083, "O": 0.131}, "rms_displacement_along_one_axis_at_0_K_Å": {"K": 0.065, "Fe": 0.042, "H": 0.128, "P": 0.044, "O": 0.067}, "rms_displacement_by_axis_at_298_K_Å": {"K": {"c": 0.136, "perpendicular to c": 0.141}, "Fe": {"c": 0.11, "perpendicular to c": 0.074}, "H": {"c": 0.122, "perpendicular to c": 0.179}, "P": {"c": 0.094, "perpendicular to c": 0.078}, "O": {"c": 0.145, "perpendicular to c": 0.123}}}, "structure": {"cell": {"a": 5.342, "c": 12.21}, "sites": [["K", "2b", "1/3", "2/3", 0], ["Fe", "2b", "1/3", "2/3", 0.296], ["H", "2a", 0, 0, 0.2399], ["H", "2b", "1/3", "2/3", 0.5515], ["P", "2a", 0, 0, 0.3537], ["P", "2b", "1/3", "2/3", 0.6657], ["O", "6c", 0.1572, 0.8428, 0.3937], ["O", "6c", 0.4921, 0.5079, 0.6987]], "relaxed_in": "r²SCAN+U (U = 2.5 eV on Fe)", "starting_structure": "a calculated one from the Materials Cloud three-dimensional crystals database, as copied in the data set Massive Atomic Diversity"}, "ground_state": {"method": "r²SCAN+U", "program": "dft", "energy_above_hull_meV_per_atom": 34, "magnetic_order": "antiferromagnetic"}, "notes_on_the_results": {"notes": ["The optical frequencies at Γ are without the shift of the longitudinal modes, which takes none above the highest.", "The zone's boundary is listed only where a wave doubles the cell. The softest mode there has 40% of its kinetic energy on O, 24% on P, 23% on Fe and 12% on K, and moves the atoms mostly perpendicular to c.", "The forces are those of its calculated antiferromagnetic order at 0 K."]}, "run_times": {"this_property": ["r²SCAN+U single point, 184 runs (spin-polarised): from 15 s (48 atoms, 32 k-points) to 1.7 min (96 atoms, 16 k-points) on 16 vCPUs, summing to 2.1 h.", "PBEsol+U single point (48 atoms, 16 k-points, spin-polarised): 40 s on 4 vCPUs (AMD EPYC).", "PBEsol+U single point (48 atoms, 60 k-points, spin-polarised): 39 s on 16 vCPUs (AMD EPYC).", "PBEsol+U relaxation (48 atoms, 16 k-points, spin-polarised, 5 steps): 24 s on 16 vCPUs (AMD EPYC).", "PBEsol+U single point with band energies, 2 runs (48 atoms, 60 k-points, spin-polarised): 36 s (bands at 4 k-points) and 75 s (bands at 42 k-points) on 16 vCPUs (AMD EPYC).", "PBEsol+U DFPT permittivity and Born charges with their ground state (48 atoms, 45 k-points, further k-points of its own for the field's response, spin-polarised): 2.7 min on 16 vCPUs (AMD EPYC).", "phonopy, phonon spectrum and thermal properties from given force constants (24 atoms): 7 s on 4 vCPUs (AMD EPYC).", "phonopy, phonon density of states from given force constants (24 atoms): 3 s on 4 vCPUs (AMD EPYC).", "phonopy, phonon dispersion from given force constants (24 atoms): 2 s on 4 vCPUs (AMD EPYC).", "Together these used 34 vCPU-hours."]}}